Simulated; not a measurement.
{"property": "XPS core-level shifts at a defect", "host": "silicon", "formula": "Si", "space_group": "Fd-3m", "defect": "C on a site of Si next to Sn on a site of Si", "symbol": "C_Si–Sn_Si(0)", "charge": 0, "series": ["Core-level shifts of Sn in silicon", "Core-level shifts of C in silicon", "Core-level shifts of the host's atoms around a guest on a site of Si next to Sn on a site of Si in silicon"], "method": "Every value is calculated by DFT, and not measured, in the plane-wave PAW program VASP 6.6.1. The cell has 216 sites, on a lattice from r²SCAN in our DFT code, with one mean-value k-point, a cutoff of 410 eV and the PAW files C, Si_GW and Sn_d. The start is the lowest state of this charge in an earlier search of many sites, shapes and spins, in r²SCAN and HSE06. Its relaxation is in the meta-GGA r²SCAN, as a closed shell. That state's bonds, charges and core levels are used to choose at most three atoms, within 5.5 Å of the defect. On that structure, r²SCAN, the screened hybrid HSE06 and the GGA PBEsol give each one's binding energy as the difference of two total energies (ΔSCF), without and with a whole core hole. Its electron leaves the cell, the valence electrons relax, and the atoms and the other core electrons are held. The hole has no spin, and there is no spin–orbit coupling. Such an energy holds a constant of the PAW file, so only its shift is given, from a reference in the same supercell. Our own code aligns each cell with the perfect one by its far atoms' core levels, and takes out the potential of a charged defect's images, as Kumagai and Oba's point charges (Phys. Rev. B 89, 195205) in the crystal's calculated static permittivity. The warm-ups start from neutral atoms' density, which in a charged cell draws a harmless warning from VASP's mixer (BRMIX).", "definitions": "A positive shift is to a higher binding energy. It's that between two peaks of one sample, with one Fermi level, in the limit of few defects. A defect that moves the Fermi level also moves all the peaks together, which isn't counted. A charged defect's own potential is counted, with no screening by free carriers or by a nearby defect of the other sign. The initial-state part is from the Kohn–Sham core level in the ground state, and the screening part is the rest, which is negative where the electrons screen the hole better than at the reference. The final state is the one that an SCF with a closed shell reached, and there are no satellites, widths or intensities. Few atoms lie beside a dilute defect, so a shift doesn't show that its peak could be seen. A small v is a vacancy.", "lab_check": "This method missed its lab check, whose mark was a mean miss of 25%. On 36 shifts of a host's atom with one or two known bonds changed, r²SCAN's mean miss was 0.63 eV, or 56% of the measured shifts' mean size (59% in HSE06 and 52% in PBEsol). Of the 34 that were measured at 0.3 eV or more, it gave 33 the right sign and 1 almost no shift, but it gave the smaller shift of Si–H in silicon the wrong sign. All are lines of O, C, Si, Ge or As, so no metal's line was checked, and none was measured at a lone defect in a bulk crystal. They are of the same bond at a surface, at an interface or in a film, where its strain, screening and charge differ. Our shift was too large in 13 of the 14 where our defect was charged (mostly O–H), and too small in 15 of the 22 where it was neutral. On 6 shifts between two forms of a guest, mostly in heavily doped or implanted samples, r²SCAN's mean miss was 2.55 eV (89%), with every sign right. Most of that miss is from two shifts in SiO₂ between forms of opposite charge, which it made about 2.5 times too large.", "known_error": "In our tests in r²SCAN, a cell about twice as large moved 35 shifts at 16 charged defects by a mean 0.02 eV (1.5% of their mean size) and at most 0.08, and 12 shifts at 6 neutral ones by a mean 0.04 eV (6%) and at most 0.15, at a deep defect in silicon. A cutoff of 600 eV with harder PAW files for the light elements moved 20 shifts by a mean 0.01 eV (0.7%). Like atoms' core levels in the perfect cells differ by up to 0.04 eV, and mostly by under 0.01, so a shift of under 0.1 eV means little. Searching 61 defects again, with three times the random moves, found a lower state at 7 of their 183 stable charges (4%).", "notes": ["With one k-point, atoms that should be alike beside a deep defect in silicon can differ in their places and shifts, and the most shifted of them is the one given. ", "In our tests on a few gas molecules, the frozen core of this PAW file for Si made Si 2p shifts about 10% larger than all-electron ΔSCF's in PySCF with bonds to F or Cl, and about 20% with bonds to O."], "lines": [{"line": "Sn 3d", "atom": "Sn1", "which": "the defect's own Sn", "neighbours_in_r²SCAN": "1 C at 2.28 Å and 3 Si at 2.57 Å", "against": "the line of Sn_Si(0) in the same crystal", "shift_eV": {"r²SCAN": 0.41, "HSE06": 0.43, "PBEsol": 0.37}, "agreement_between_methods": "The three methods agree on the sign. They span 0.06 eV, or 15% of their mean size.", "parts_in_r²SCAN_eV": {"initial_state": 0.34, "screening": 0.07}, "alignment_and_images_included_in_r²SCAN_eV": -0.03, "reference_sites_in_r²SCAN": [{"neighbours": "4 Si at 2.53 Å"}]}, {"line": "C 1s", "atom": "C2", "which": "the defect's own C", "neighbours_in_r²SCAN": "3 Si at 1.98 Å and 1 Sn at 2.28 Å", "against": "the line of C_Si(0) in the same crystal", "shift_eV": {"r²SCAN": -0.29, "HSE06": -0.28, "PBEsol": -0.26}, "agreement_between_methods": "The three methods agree on the sign. They span 0.03 eV, or 11% of their mean size.", "parts_in_r²SCAN_eV": {"initial_state": -0.21, "screening": -0.08}, "alignment_and_images_included_in_r²SCAN_eV": 0.03, "reference_sites_in_r²SCAN": [{"neighbours": "4 Si at 2.01 to 2.02 Å"}]}, {"line": "Si 2p", "atom": "Si4", "which": "the Si whose bonds the defect changes most, or one of several such, which is on or near a site of its own, 2.0 Å from the nearest part of the defect", "neighbours_in_r²SCAN": "1 C at 1.98 Å and 3 Si at 2.38 to 2.41 Å", "against": "the line of Si in the perfect crystal", "shift_eV": {"r²SCAN": 0.61, "HSE06": 0.62, "PBEsol": 0.55}, "agreement_between_methods": "The three methods agree on the sign. They span 0.07 eV, or 12% of their mean size.", "parts_in_r²SCAN_eV": {"initial_state": 0.58, "screening": 0.03}, "alignment_and_images_included_in_r²SCAN_eV": 0.0, "reference_sites_in_r²SCAN": [{"neighbours": "4 Si at 2.36 Å"}]}], "structure_in_r²SCAN": {"shape": "One Sn lies on a 4-fold site of Si, with 1 C at 2.28 Å and 3 Si at 2.57 Å. One C lies on a 4-fold site of Si, with 3 Si at 1.98 Å and 1 Sn at 2.28 Å. Those two atoms are 2.28 Å apart.", "largest_force_eV_per_Å": 0.03, "triplet_above_the_closed_shell_at_this_structure_and_k_point_eV": 1.08, "nearest_and_most_shifted_atoms": {"columns": "atom, x, y and z (Å from the defect's middle), and initial-state shift (eV; C 1s, Si 2p and Sn 3d) from its own site in the perfect crystal, or for one of the defect's own atoms from its reference", "rows": ["Sn1 -0.659 0.659 0.659 +0.34", "C2 0.659 -0.659 -0.659 -0.21", "Si3 1.747 -1.745 0.585 +0.58", "Si4 -0.585 -1.745 -1.747 +0.58", "Si5 1.747 0.587 -1.746 +0.56", "Si6 0.643 2.227 2.226 -0.05", "Si7 -2.225 2.227 -0.643 -0.05", "Si8 -2.228 -0.643 2.228 -0.05", "Si9 3.224 -0.559 -3.224 -0.03", "Si10 0.560 -3.224 -3.224 -0.02", "Si11 3.224 -3.224 -0.559 -0.02", "Si12 3.191 2.094 -0.538 +0.07", "Si13 0.538 2.094 -3.191 +0.07", "Si14 3.190 -0.538 2.094 +0.07", "Si15 -2.094 -0.538 -3.190 +0.07", "Si16 -2.094 -3.191 -0.540 +0.06", "Si17 0.540 -3.191 2.094 +0.06"]}, "references": {"C_Si(0)": "One C lies on a 4-fold site of Si, with 4 Si at 2.01 to 2.02 Å.", "Sn_Si(0)": "One Sn lies on a 4-fold site of Si, with 4 Si at 2.53 Å."}, "primitive_cell_Å": ["0.0000 2.7221 -2.7221", "-2.7221 -2.7221 0.0000", "0.0000 2.7221 2.7221"], "supercell_matrix": [[-3, -6, -3], [-3, 0, 3], [-3, 0, -3]], "nearest_image_Å": 16.3}, "run_times": ["r²SCAN relaxation in VASP, with core levels and a triplet's single point, 2 runs (216 atoms): 789 to 1,840 s each on 16 vCPUs (AMD EPYC).", "r²SCAN relaxation of the perfect cell in VASP, with core levels and Bader charges (216 atoms): 645 s on 16 vCPUs (AMD EPYC).", "r²SCAN relaxation in VASP, with core levels, a triplet's single point and Bader charges (216 atoms): 1,351 s on 16 vCPUs (AMD EPYC).", "r²SCAN single point in VASP, and its Bader charges in critic2 (216 atoms): 600 s on 16 vCPUs (AMD EPYC).", "r²SCAN single points without a core hole and with each, in VASP, from a semilocal warm-up, 4 runs (216 atoms): 972 to 2,410 s each on 16 vCPUs (AMD EPYC).", "HSE06 single point without a core hole, in VASP, from a semilocal warm-up, 4 runs (216 atoms): 1,360 to 1,676 s each on 16 vCPUs (AMD EPYC, Intel Xeon).", "HSE06 single point with a core hole, in VASP, from a semilocal warm-up, 6 runs (216 atoms): 1,343 to 2,372 s each on 16 vCPUs (AMD EPYC, Intel Xeon).", "PBEsol single points without a core hole and with each, in VASP, from a semilocal warm-up, 4 runs (216 atoms): 415 to 865 s each on 16 vCPUs (AMD EPYC).", "PBEsol single point without a core hole, in VASP, from a semilocal warm-up (216 atoms): 205 s on 16 vCPUs (AMD EPYC)."]}